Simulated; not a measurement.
{"formula": "LaNiSb", "space_group": "I4_1md", "property": "band gap", "method": {"name": "HSE06, without phonons or spin–orbit coupling", "program": "dft", "known_error": "In our tests HSE06 closed several narrow gaps, of up to 0.3 eV, and an optical one of 0.75 eV. A zero can also be false where the real crystal has a lower symmetry."}, "caution": "The crystal's structure or ground state is in some doubt; see the notes after the results.", "values": {"band_gap_eV": 0.0, "band_gap_with_spin_orbit_eV": null}, "structure": {"cell": {"a": 4.339, "c": 15.223}, "sites": [["La", "4a", 0, 0, 0], ["Ni", "4a", 0, 0, 0.4164], ["Sb", "4a", 0, 0, 0.5832]], "relaxed_in": "r²SCAN", "starting_structure": "a calculated one from the Alexandria database"}, "ground_state": {"method": "r²SCAN", "program": "dft", "energy_above_hull_meV_per_atom": 70, "band_gap_eV": 0.0, "band_gap_with_spin_orbit_eV": 0.0, "magnetic_order": "none"}, "notes_on_the_results": {"notes": ["HSE06 with spin–orbit coupling wasn't run, since so plain a metal would have no gap with it either.", "The remaining notes are on the crystal's structure and ground state.", "Another structure of this formula, one from the Materials Project in space group P6_3/mmc, lies 15 meV per atom below the crystal."]}, "run_times": {"this_property": ["HSE06 single point with band energies (6 atoms, 147 k-points, bands at 12 k-points): 67 s on 16 vCPUs (Intel Xeon)."]}}